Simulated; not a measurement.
{"formula": "Ba10CuZn4W5O30", "space_group": "P-1", "property": "electric field gradients and quadrupole couplings", "method": {"name": "r²SCAN+U (U = 3 eV on Cu and 3 eV on W)", "program": "dft", "known_error": "In our tests on 74 crystals, none a known magnet or with a U, 83 quadrupole couplings lay typically 10% from the measured ones, but small ones can be far off, and in four salts with nearly degenerate d orbitals Fe's Mössbauer splittings were mostly 1.6 to 3 times too large."}, "notes": ["The gradients are for atoms at rest. Vzz is the tensor's principal value of largest size. A coupling is the size of eQVzz/h, for the isotope's tabulated quadrupole moment Q (Stone, IAEA, INDC(NDS)-0833, 2021). A site's number counts its element's sites in the structure's order.", "Spin–orbit coupling is left out, which can move the gradients at and beside W. In our tests it moved some heavy elements' by next to nothing, and Bi's in Bi₂Se₃ by over half.", "We haven't compared a gradient at W1, W2 and W3 with measurement, so the known error doesn't cover it.", "The gradients are those of the magnetic state, whose order, uneven filling of the orbitals or slight distortion can give a site a gradient or an asymmetry that the structure's symmetry forbids. Where it makes a site's atoms differ, the largest is given. An NQR line leaves out the hyperfine field of that order, which would split it.", "The remaining notes are on the crystal's structure and ground state.", "In our tests on ten oxides and oxychlorides of divalent Cu, the gap in r²SCAN with a U missed measured ones by 0.4 eV on average, and was from 1.0 too narrow to 0.4 too wide.", "r²SCAN+U can choose the wrong magnetic order, or give one to a crystal that really has none.", "With a U, an order of the d orbitals can distort a crystal far more than it really does."], "caution": "Some of these results are doubtful; see the notes after them.", "structure": {"cell": {"a": 5.754, "b": 9.9, "c": 12.817, "alpha": 97.73, "beta": 102.66, "gamma": 105.66}, "sites": [["Ba", "2i", 0.0487, 0.4497, 0.65], ["Ba", "2i", 0.1536, 0.349, 0.9501], ["Ba", "2i", 0.2551, 0.2495, 0.2495], ["Ba", "2i", 0.3506, 0.1498, 0.5502], ["Ba", "2i", 0.4503, 0.0497, 0.8507], ["Cu", "1a", 0, 0, 0], ["Zn", "2i", 0.197, 0.7994, 0.6], ["Zn", "2i", 0.3984, 0.5999, 0.1998], ["W", "1h", 0.5, 0.5, 0.5], ["W", "2i", 0.0993, 0.9002, 0.2996], ["W", "2i", 0.2908, 0.6995, 0.8999], ["O", "2i", 0.0403, 0.4404, 0.147], ["O", "2i", 0.0436, 0.9561, 0.652], ["O", "2i", 0.0517, 0.9479, 0.1569], ["O", "2i", 0.1421, 0.8456, 0.9488], ["O", "2i", 0.1467, 0.8527, 0.4421], ["O", "2i", 0.1723, 0.3591, 0.4531], ["O", "2i", 0.2299, 0.2405, 0.7475], ["O", "2i", 0.2422, 0.7564, 0.2521], ["O", "2i", 0.2425, 0.747, 0.7574], ["O", "2i", 0.3386, 0.652, 0.0424], ["O", "2i", 0.3554, 0.6436, 0.5478], ["O", "2i", 0.3888, 0.1611, 0.0539], ["O", "2i", 0.428, 0.0408, 0.3464], ["O", "2i", 0.4318, 0.5558, 0.8521], ["O", "2i", 0.4536, 0.5475, 0.3574]], "relaxed_in": "r²SCAN+U (U = 3 eV on Cu and 3 eV on W)", "starting_structure": "a calculated one from the Materials Project"}, "values": {"sites": {"Ba1": {"Vzz_1e21_V_per_m2": 0.48, "asymmetry": 0.78, "isotope": "137Ba", "quadrupole_coupling_size_MHz": 2.76, "highest_NQR_line_MHz": 1.51}, "Ba2": {"Vzz_1e21_V_per_m2": 1.99, "asymmetry": 0.87, "isotope": "137Ba", "quadrupole_coupling_size_MHz": 11.4, "highest_NQR_line_MHz": 6.37}, "Ba3": {"Vzz_1e21_V_per_m2": 1.41, "asymmetry": 0.87, "isotope": "137Ba", "quadrupole_coupling_size_MHz": 8.07, "highest_NQR_line_MHz": 4.52}, "Ba4": {"Vzz_1e21_V_per_m2": 0.23, "asymmetry": 0.28, "isotope": "137Ba", "quadrupole_coupling_size_MHz": 1.31, "highest_NQR_line_MHz": 0.666}, "Ba5": {"Vzz_1e21_V_per_m2": -0.37, "asymmetry": 0.88, "isotope": "137Ba", "quadrupole_coupling_size_MHz": 2.11, "highest_NQR_line_MHz": 1.18}, "Cu": {"Vzz_1e21_V_per_m2": 22.3, "asymmetry": 0.92, "Vzz_axis": "towards a neighbouring O", "isotope": "63Cu", "quadrupole_coupling_size_MHz": 118, "highest_NQR_line_MHz": 67.1}, "Zn1": {"Vzz_1e21_V_per_m2": 2.15, "asymmetry": 0.88, "isotope": "67Zn", "quadrupole_coupling_size_MHz": 6.33, "highest_NQR_line_MHz": 1.71}, "Zn2": {"Vzz_1e21_V_per_m2": 0.81, "asymmetry": 0.31, "isotope": "67Zn", "quadrupole_coupling_size_MHz": 2.39, "highest_NQR_line_MHz": 0.703}, "W1": {"Vzz_1e21_V_per_m2": -0.97, "asymmetry": 0.94}, "W2": {"Vzz_1e21_V_per_m2": -2.54, "asymmetry": 0.11}, "W3": {"Vzz_1e21_V_per_m2": 10.2, "asymmetry": 0.8}, "O1": {"Vzz_1e21_V_per_m2": 3.06, "asymmetry": 0.07, "isotope": "17O", "quadrupole_coupling_size_MHz": 1.89, "highest_NQR_line_MHz": 0.567}, "O2": {"Vzz_1e21_V_per_m2": 3.45, "asymmetry": 0.09, "isotope": "17O", "quadrupole_coupling_size_MHz": 2.14, "highest_NQR_line_MHz": 0.64}, "O3": {"Vzz_1e21_V_per_m2": 4.07, "asymmetry": 0.16, "isotope": "17O", "quadrupole_coupling_size_MHz": 2.52, "highest_NQR_line_MHz": 0.752}, "O4": {"Vzz_1e21_V_per_m2": 5.96, "asymmetry": 0.02, "isotope": "17O", "quadrupole_coupling_size_MHz": 3.69, "highest_NQR_line_MHz": 1.11}, "O5": {"Vzz_1e21_V_per_m2": 3.54, "asymmetry": 0.18, "isotope": "17O", "quadrupole_coupling_size_MHz": 2.19, "highest_NQR_line_MHz": 0.654}, "O6": {"Vzz_1e21_V_per_m2": 3.13, "asymmetry": 0.01, "isotope": "17O", "quadrupole_coupling_size_MHz": 1.94, "highest_NQR_line_MHz": 0.581}, "O7": {"Vzz_1e21_V_per_m2": 3.33, "asymmetry": 0.08, "isotope": "17O", "quadrupole_coupling_size_MHz": 2.06, "highest_NQR_line_MHz": 0.617}, "O8": {"Vzz_1e21_V_per_m2": 3.34, "asymmetry": 0.08, "isotope": "17O", "quadrupole_coupling_size_MHz": 2.07, "highest_NQR_line_MHz": 0.619}, "O9": {"Vzz_1e21_V_per_m2": 3.37, "asymmetry": 0.12, "isotope": "17O", "quadrupole_coupling_size_MHz": 2.09, "highest_NQR_line_MHz": 0.625}, "O10": {"Vzz_1e21_V_per_m2": 3.38, "asymmetry": 0.11, "isotope": "17O", "quadrupole_coupling_size_MHz": 2.09, "highest_NQR_line_MHz": 0.626}, "O11": {"Vzz_1e21_V_per_m2": 3.63, "asymmetry": 0.03, "isotope": "17O", "quadrupole_coupling_size_MHz": 2.24, "highest_NQR_line_MHz": 0.673}, "O12": {"Vzz_1e21_V_per_m2": 1.72, "asymmetry": 0.19, "isotope": "17O", "quadrupole_coupling_size_MHz": 1.07, "highest_NQR_line_MHz": 0.318}, "O13": {"Vzz_1e21_V_per_m2": 3.21, "asymmetry": 0.09, "isotope": "17O", "quadrupole_coupling_size_MHz": 1.99, "highest_NQR_line_MHz": 0.595}, "O14": {"Vzz_1e21_V_per_m2": 3.87, "asymmetry": 0.01, "isotope": "17O", "quadrupole_coupling_size_MHz": 2.4, "highest_NQR_line_MHz": 0.719}, "O15": {"Vzz_1e21_V_per_m2": 3.39, "asymmetry": 0.04, "isotope": "17O", "quadrupole_coupling_size_MHz": 2.1, "highest_NQR_line_MHz": 0.629}}}, "ground_state": {"method": "r²SCAN+U", "program": "dft", "energy_above_hull_meV_per_atom": 4, "magnetic_order": "ferromagnetic", "kind_of_order_is_decided_in_this_method": false}, "notes_on_the_results": {"notes": ["By Löwdin's projections, Cu's d orbitals hold 9.23 electrons, and dxy + dx²−y² − (dxz + dyz)/2 − dz² is +0.63, with z along the axis of Vzz. These counts move charge from anions to cations, so they compare only between sites with like neighbours, and to about 0.03 electron. A positive imbalance makes Vzz more positive, but uneven p orbitals, which aren't counted, often outweigh it.", "Where the asymmetry is near 1, Vzz's sign and axis say little.", "The remaining notes are on the crystal's structure and ground state.", "The crystal's relaxation began in space group C2/m with 50 atoms in the primitive cell, and didn't keep that symmetry.", "The magnetic order is undecided, since the lowest states are too close to rank with confidence.", "The electrons with a U may settle in several states, and this is the lowest that a search found in this cell."]}, "run_times": {"this_property": ["r²SCAN+U single point with electric field gradients (50 atoms, 64 k-points, spin-polarised): 3.3 min on 16 vCPUs (AMD EPYC).", "r²SCAN+U single point (50 atoms, 64 k-points, spin-polarised): 5.2 min on 16 vCPUs (AMD EPYC).", "Together these used 2.3 vCPU-hours."]}}